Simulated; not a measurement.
{"formula": "Y2ScZn2", "space_group": "Immm", "property": "plasma frequency and Fermi velocity", "method": {"name": "r²SCAN", "program": "The DFT code and BoltzTraP2 26.3.1", "known_error": "In our tests on 28 metals, its plasma frequencies missed the measured ones by 13% in the median and were mostly too high, most of all in the magnets Fe and FeSn, at 1.7 and 2.6 times the measured."}, "notes": ["BoltzTraP2 interpolated the bands from 698 irreducible k-points. The sums over the Fermi surface are at 300 K, without spin–orbit coupling. The plasma frequency is Drude's, unscreened. All electrons are taken to have one mean free path λ, which isn't calculated. Correlations that make electrons heavier are left out.", "These are the figures of the magnetic order that is given, and can change much with that order.", "The remaining notes are on the crystal's structure and ground state.", "r²SCAN can give a metal moments that are too large, or that the real one lacks, and can choose the wrong order."], "values": {"plasma_frequency_eV": 3.32, "rms_fermi_velocity_1e5_m_per_s": 3.27, "resistivity_times_mean_free_path_1e-16_ohm_m2": 15.9, "lowest_plasma_frequency_eV": 2.26, "highest_plasma_frequency_eV": 4.27, "resistivity_times_mean_free_path_along_best_axis_1e-16_ohm_m2": 9.82, "resistivity_times_mean_free_path_along_worst_axis_1e-16_ohm_m2": 31.7, "spin_polarisation_of_current_percent": 5}, "structure": {"cell": {"a": 3.841, "b": 6.516, "c": 9.654}, "sites": [["Y", "4i", 0, 0, 0.2943], ["Sc", "2b", 0, 0.5, 0.5], ["Zn", "4g", 0, 0.3006, 0]], "relaxed_in": "r²SCAN", "starting_structure": "a calculated one from the Alexandria database"}, "ground_state": {"method": "r²SCAN", "program": "dft", "energy_above_hull_meV_per_atom": 77, "magnetic_order": "ferromagnetic"}, "notes_on_the_results": {"notes": ["The plasma frequency is 4.27 eV along a, 3.12 along b and 2.26 along c, with a root mean square of 3.32.", "The resistivity times λ is 9.82 × 10⁻¹⁶ Ω m² along a, 17.9 along b and 31.7 along c, with a harmonic mean of 15.9.", "The mean plasma frequency is 2.41 eV for the majority spin and 2.28 eV for the minority spin, which add in squares. In these sums the two spins have 0.60 and 0.35 states per eV and atom, with root-mean-square velocities of 3.00 and 3.69 × 10⁵ m/s. With one relaxation time, the current's spin polarisation is 5%, in favour of the majority spin."]}, "run_times": {"this_property": ["r²SCAN single point with band energies, 5 runs (5 atoms, 720 k-points, spin-polarised): from 17 s (bands at 106 k-points) to 28 s (bands at 698 k-points) on 16 vCPUs (Intel Xeon), summing to 1.9 min.", "BoltzTraP2, band interpolation and Boltzmann transport, 3 runs (5 atoms): from 4 s (12 bands, 106 irreducible k-points) to 13 s (12 bands, 698 irreducible k-points) on 4 vCPUs, summing to 21 s.", "Together these used 32 vCPU-minutes."]}}